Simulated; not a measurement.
{"material": "amorphous Zn₃₈Sn₃₇In₂₅ oxide", "family": "amorphous oxide semiconductors", "design": {"base": "Sn", "second": "In", "second_percent": 25, "third": "Zn", "third_percent": 38, "fourth": null, "fourth_percent": 0}, "nominal_atomic_percent": {"In": 10.02, "O": 59.92, "Sn": 14.83, "Zn": 15.23}, "method": "One cell of this glass, which learned potentials quenched from the melt and DFT then relaxed. One cell's values scatter about the glass's. Springs kept the hot anions from pairing. So fast a quench leaves more disorder than a real glass has, and the composition may really crystallise or unmix. VASP then calculated the cells in r²SCAN+rVV10 at one k-point, without spin. A cell counts as relaxed if no force is over 0.15 eV/Å. A learned potential proposes how the ions follow a strain or a field, and directions in which it slides are pinned. That can leave one cell's modulus a fifth too high. The moduli are Voigt's averages, an upper bound. Neighbours are counted within 1.32 times the cation's usual distance to its three nearest anions, and their means are over the cations. The mean bond length averages each kind of bond's median. The formation energy is from the elements' crystals and molecules, whose runs had their own cutoff and k-meshes, with no correction. The electrons' responses are plain r²SCAN's. The spectrum is of independent electrons on a finer mesh, with the empty bands raised by HSE06's shift. Tauc's line is fitted where α is 30,000 to 200,000 per cm, and no gap is given where it ends well below the cells' lowest transitions. The index is at 633 nm, from ε∞ in a finite field, with that spectrum's dispersion.", "check_against_measurements": {"summary": "Against measurements on dense films and bulk glasses of oxides and oxynitrides, this method's mean error, and its root-mean-square error in a change, were: density 1% low and 5% (45 cases); Young's modulus 18% low and 21% (29 cases); index 1% high and 3% (34 cases); dielectric constant κ 3% low and 37% (76 cases); Tauc gap 13% low and 23% (31 cases, and 1 with no value). Over amorphous materials of all sorts, they were 1% high and 2% for 50 bond lengths, and 1% high and 13% for 53 coordination numbers. No formation energy or thermal conductivity was compared.", "properties": {"density": {"bar": "met", "least_change_taken_as_resolved": "12%"}, "Young's modulus": {"bar": "missed, with an error in a change of 21% (23% among films), against a bar of 11% and 64% for predicting no change", "least_change_taken_as_resolved": "26%"}, "refractive index": {"bar": "missed, with an error in a change of 4.1% among films, against a bar of 3.5% and 19% for predicting no change", "least_change_taken_as_resolved": "7%"}, "dielectric constant κ": {"bar": "missed, with an error in a change of 37% (45% among films), against a bar of 15% and 90% for predicting no change", "least_change_taken_as_resolved": "57%"}, "mean bond length": {"bar": "missed, with an error in a change of 2.7% among films, against a bar of 2% and 22% for predicting no change", "least_change_taken_as_resolved": "4%"}, "mean coordination number": {"bar": "missed, with an error in a change of 13% (15% among films), against a bar of 10% and 69% for predicting no change", "least_change_taken_as_resolved": "17%"}}}, "atoms_in_the_cell": {"In": 10, "O": 58, "Sn": 14, "Zn": 15}, "density_g_per_cm3": 6.145, "youngs_modulus_gpa": 85.875, "mean_coordination": 5.154, "mean_bond_length_angstrom": 2.067, "formation_energy_ev_per_atom": -1.687, "bulk_modulus_gpa": 96.139, "shear_modulus_gpa": 31.779, "failures": [], "structure_from_the_learned_potential": {"cubic_cell_side_angstrom": 10.892, "positions_angstrom": {"In": [[6.529, 3.337, 5.364], [4.249, 8.258, 8.738], [8.909, 1.044, 5.786], [1.115, 1.746, 6.238], [2.142, 4.105, 0.343], [4.059, 2.676, 8.507], [5.609, 8.997, 2.731], [6.933, 6.567, 7.309], [4.197, 0.961, 5.267], [10.15, 5.845, 9.42]], "O": [[7.77, 2.86, 6.986], [4.082, 8.884, 1.291], [4.751, 7.424, 3.965], [9.522, 4.528, 5.365], [3.634, 6.894, 10.168], [6.08, 6.94, 9.227], [4.332, 4.78, 3.877], [7.603, 0.933, 9.674], [10.653, 2.155, 4.232], [8.026, 8.544, 7.652], [5.284, 2.128, 3.97], [4.008, 10.315, 6.605], [0.874, 8.304, 0.841], [5.974, 2.733, 1.537], [0.317, 5.107, 0.253], [7.259, 7.937, 2.01], [0.032, 7.403, 5.815], [0.188, 10.602, 10.285], [9.159, 3.71, 9.393], [7.368, 4.578, 3.617], [4.166, 10.147, 3.922], [3.19, 4.37, 9.338], [1.023, 10.471, 6.184], [4.028, 4.727, 1.013], [5.382, 9.873, 9.416], [2.201, 1.442, 8.093], [7.924, 2.013, 4.222], [8.757, 5.766, 7.786], [0.409, 4.803, 7.775], [5.683, 8.253, 6.523], [0.903, 10.514, 3.131], [4.642, 2.715, 6.515], [10.148, 7.975, 3.3], [7.01, 9.891, 4.009], [2.483, 1.991, 4.81], [3.878, 1.429, 10.15], [6.587, 5.605, 0.48], [2.976, 7.803, 7.107], [1.939, 6.228, 2.156], [8.914, 3.167, 1.604], [9.387, 9.928, 5.169], [10.216, 2.008, 7.097], [2.207, 8.328, 4.325], [10.1, 5.367, 3.023], [0.929, 2.485, 10.695], [9.309, 6.81, 0.22], [7.907, 9.202, 10.364], [6.076, 10.809, 1.432], [2.369, 5.498, 5.644], [7.268, 0.045, 6.78], [0.623, 7.306, 8.736], [9.156, 10.701, 1.863], [7.805, 7.168, 5.124], [5.839, 5.236, 6.094], [2.647, 9.733, 9.381], [2.63, 0.131, 1.028], [2.455, 2.856, 2.135], [5.806, 3.773, 9.151]], "Sn": [[3.949, 8.637, 5.431], [4.916, 5.279, 10.169], [4.338, 3.35, 2.503], [1.83, 0.837, 10.109], [0.401, 9.253, 4.719], [9.59, 6.431, 4.666], [7.271, 10.123, 8.683], [4.473, 10.648, 0.207], [9.498, 3.907, 7.333], [9.291, 3.461, 3.55], [7.497, 9.133, 5.778], [7.398, 7.39, 0.098], [1.376, 6.462, 7.071], [0.003, 6.635, 1.624]], "Zn": [[6.085, 6.012, 4.212], [2.334, 10.305, 7.56], [8.563, 9.217, 2.873], [10.08, 3.163, 0.105], [2.869, 6.242, 3.824], [1.366, 1.652, 3.19], [0.857, 8.843, 9.795], [2.68, 9.823, 2.64], [7.957, 0.096, 0.484], [2.81, 7.437, 0.903], [3.912, 4.413, 5.813], [0.022, 10.179, 1.322], [6.676, 1.31, 2.768], [7.225, 4.2, 1.593], [7.41, 2.758, 9.059]]}}, "structure_relaxed_by_dft": {"cubic_cell_side_angstrom": 10.844, "positions_angstrom": {"In": [[6.5, 3.319, 5.339], [4.241, 8.246, 8.662], [8.867, 1.029, 5.797], [1.109, 1.775, 6.211], [2.143, 4.103, 0.343], [4.039, 2.666, 8.471], [5.574, 8.952, 2.714], [6.897, 6.52, 7.275], [4.191, 0.943, 5.248], [10.096, 5.812, 9.388]], "O": [[7.731, 2.843, 6.962], [4.088, 8.821, 1.244], [4.714, 7.376, 3.937], [9.468, 4.504, 5.356], [3.602, 6.879, 10.078], [6.056, 6.929, 9.187], [4.331, 4.723, 3.849], [7.597, 0.95, 9.626], [10.644, 2.169, 4.243], [7.996, 8.509, 7.623], [5.285, 2.092, 3.942], [3.972, 10.251, 6.585], [0.874, 8.292, 0.866], [5.983, 2.675, 1.504], [0.31, 5.083, 0.254], [7.238, 7.892, 2.035], [0.024, 7.356, 5.79], [0.154, 10.572, 10.231], [9.109, 3.707, 9.369], [7.351, 4.557, 3.59], [4.129, 10.098, 3.897], [3.164, 4.372, 9.273], [0.993, 10.445, 6.146], [4.044, 4.707, 1.002], [5.363, 9.856, 9.361], [2.194, 1.44, 8.054], [7.91, 1.992, 4.221], [8.731, 5.752, 7.741], [0.424, 4.748, 7.738], [5.634, 8.207, 6.497], [0.872, 10.481, 3.13], [4.642, 2.68, 6.493], [10.089, 7.942, 3.283], [6.949, 9.878, 3.997], [2.499, 2.011, 4.8], [3.869, 1.45, 10.132], [6.569, 5.583, 0.471], [2.93, 7.774, 7.063], [1.937, 6.179, 2.121], [8.889, 3.128, 1.604], [9.322, 9.874, 5.151], [10.172, 1.978, 7.108], [2.175, 8.289, 4.272], [10.077, 5.332, 3.018], [0.94, 2.486, 10.629], [9.276, 6.801, 0.233], [7.892, 9.18, 10.341], [6.056, 10.742, 1.425], [2.354, 5.464, 5.604], [7.195, 0.057, 6.757], [0.599, 7.278, 8.696], [9.102, 10.725, 1.9], [7.749, 7.137, 5.1], [5.8, 5.207, 6.066], [2.629, 9.697, 9.349], [2.611, 0.122, 1.037], [2.465, 2.823, 2.102], [5.777, 3.783, 9.091]], "Sn": [[3.906, 8.589, 5.391], [4.897, 5.281, 10.105], [4.353, 3.299, 2.468], [1.82, 0.832, 10.06], [0.38, 9.209, 4.698], [9.528, 6.397, 4.645], [7.255, 10.086, 8.653], [4.453, 10.605, 0.206], [9.456, 3.878, 7.313], [9.261, 3.435, 3.542], [7.44, 9.099, 5.758], [7.372, 7.37, 0.118], [1.364, 6.416, 7.045], [0.0, 6.612, 1.626]], "Zn": [[6.059, 5.979, 4.178], [2.284, 10.244, 7.524], [8.525, 9.211, 2.874], [10.045, 3.131, 0.11], [2.877, 6.173, 3.777], [1.385, 1.643, 3.181], [0.838, 8.801, 9.766], [2.631, 9.736, 2.622], [7.937, 0.138, 0.486], [2.792, 7.407, 0.872], [3.874, 4.351, 5.768], [0.008, 10.17, 1.32], [6.693, 1.255, 2.779], [7.207, 4.166, 1.559], [7.368, 2.767, 9.031]]}}, "run_times": ["melt and quench on the learned potential PET-MAD-S 1.6 (with VASP's single points, to correct its pressure), 6 runs (97 to 102 atoms): 2,152 to 4,630 s each on 16 vCPUs (AMD EPYC, Intel Xeon).", "r²SCAN+rVV10 relaxation in VASP, 6 runs (97 to 102 atoms): 667 to 4,231 s each on 16 vCPUs (AMD EPYC, Intel Xeon).", "r²SCAN response to a field in VASP, 4 runs (100 to 102 atoms): 3,062 to 4,248 s each on 16 vCPUs (AMD EPYC).", "r²SCAN response to a field in VASP (again, by damped steps, as the Born charges had missed their sum rule) (100 atoms): 8,567 s on 16 vCPUs (AMD EPYC).", "r²SCAN+rVV10 force constants in VASP, 4 runs (100 to 102 atoms): 1,500 to 5,323 s each on 16 vCPUs (AMD EPYC, Intel Xeon).", "r²SCAN+rVV10 elastic constants in VASP, 6 runs (97 to 102 atoms): 2,606 to 14,161 s each on 16 vCPUs (AMD EPYC, Intel Xeon).", "HSE06 levels in VASP, 4 runs (100 to 102 atoms): 219 to 494 s each on 16 vCPUs (AMD EPYC, Intel Xeon).", "r²SCAN optical spectrum in VASP, 4 runs (100 to 102 atoms): 2,077 to 2,880 s each on 16 vCPUs (AMD EPYC)."]}